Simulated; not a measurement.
{"formula": "CaCu5", "space_group": "P6/mmm", "property": "relaxed structure and formation energy", "method": {"name": "r²SCAN", "program": "dft", "known_error": "On alloys and other crystals with few anions or none in our tests, it missed measured formation enthalpies by 0.05 eV per atom and volumes by 1.5% on average."}, "notes": ["A learned potential took the relaxation's first steps, and DFT finished it. No distortion of lower symmetry was looked for, except any that an order of spins or orbitals brings, so the crystal may be unstable against one.", "The hull is built from a list of measured and predicted phases of these elements, in the same method. Most of those were relaxed by a learned potential and then loosely by DFT, which in a few left the potential's cell as it was.", "In our tests the cohesive energies of 22 transition metals missed by 0.4 eV per atom on average, and a compound carries its elements' errors in proportion.", "The states at the Fermi level are averaged over about 0.1 eV.", "A label such as Cu1 counts that element's sites, in the structure's order.", "The formation energy is relative to fcc Ca and fcc Cu."], "values": {"formation_energy_eV_per_atom": -0.115, "energy_above_hull_meV_per_atom": 0, "cohesive_energy_eV_per_atom": 3.71, "band_gap_eV": 0.0, "states_at_fermi_level_per_eV_per_atom": 0.38, "unenhanced_sommerfeld_coefficient_mJ_per_K2_per_mol_of_atoms": 0.9, "density_g_per_cm3": 6.72, "volume_Å3_per_atom": 14.74, "magnetic_order": "none", "dimensions_of_bonding": 3, "is_polar": false, "nearest_neighbours_Å": {"Cu–Cu": 2.47, "Ca–Cu": 2.92}, "neighbours": {"Ca": "18 Cu (6 at 2.92 and 12 at 3.22 Å)", "Cu1": "9 Cu (6 at 2.47 and 3 at 2.92 Å) and 3 Ca at 2.92 Å", "Cu2": "8 Cu (4 at 2.47 and 4 at 2.53 Å) and 4 Ca at 3.22 Å [icosahedron]"}, "shortest_distances_of_other_pairs_Å": {"Ca–Ca": 4.0}, "lowest_mixture_of_other_formulas": [{"formula": "Ca2Cu7", "space_group": "R-3m", "share_of_atoms": 0.525, "formation_energy_eV_per_atom": -0.106, "structure_is_from": "Alexandria"}, {"formula": "Ca2Cu17", "space_group": "R-3m", "share_of_atoms": 0.475, "formation_energy_eV_per_atom": -0.061, "structure_is_from": "Alexandria"}], "energy_above_that_mixture_meV_per_atom": -30}, "structure": {"cell": {"a": 5.055, "c": 3.996}, "sites": [["Ca", "1a", 0, 0, 0], ["Cu", "2c", "1/3", "2/3", 0], ["Cu", "3g", 0.5, 0, 0.5]], "relaxed_in": "r²SCAN", "before_relaxation": {"source": "a calculated one from the Materials Project", "space_group": "P6/mmm", "cell": {"a": 5.046, "c": 4.017}, "sites": [["Ca", "1a", 0, 0, 0], ["Cu", "2c", "1/3", "2/3", 0], ["Cu", "3g", 0.5, 0, 0.5]]}}, "measured": ["The measured melting point is 1223 K, from an assessed phase diagram (assessed by the Alloy Phase Diagram Program)."], "notes_on_the_results": {"notes": ["Learned potentials relaxed some other structures of this formula and put them higher, and DFT didn't calculate them. The nearest is in space group F-43m, and is estimated to lie about 85 meV per atom higher.", "The relaxed crystal is itself among the listed phases, one from the Materials Project, and the Materials Project or the COD lists a sample in its space group.", "No lower state came from starting with parallel spins."]}, "run_times": {"relaxation_and_ground_state": ["r²SCAN single point, 5 runs (6 atoms): from 3 s (441 k-points, light settings) to 15 s (150 k-points, spin-polarised) on 4 vCPUs, summing to 49 s.", "r²SCAN relaxation (6 atoms, 640 k-points, 4 steps): 17 s on 4 vCPUs (AMD EPYC).", "r²SCAN single point with band energies (6 atoms, 640 k-points, bands at 213 k-points): 21 s on 4 vCPUs (Intel Xeon).", "Together these used 5.8 vCPU-minutes."]}}